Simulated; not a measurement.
{"material": "amorphous In₅₀Zn₅₀ oxide", "family": "amorphous oxide semiconductors", "design": {"base": "In", "second": "Zn", "second_percent": 50, "third": null, "third_percent": 0, "fourth": null, "fourth_percent": 0}, "nominal_atomic_percent": {"In": 22.22, "O": 55.56, "Zn": 22.22}, "method": "One cell of this glass, which learned potentials quenched from the melt and DFT then relaxed. One cell's values scatter about the glass's. Springs kept the hot anions from pairing. So fast a quench leaves more disorder than a real glass has, and the composition may really crystallise or unmix. VASP then calculated the cells in r²SCAN+rVV10 at one k-point, without spin. A cell counts as relaxed if no force is over 0.15 eV/Å. A learned potential proposes how the ions follow a strain or a field, and directions in which it slides are pinned. That can leave one cell's modulus a fifth too high. The moduli are Voigt's averages, an upper bound. Neighbours are counted within 1.32 times the cation's usual distance to its three nearest anions, and their means are over the cations. The mean bond length averages each kind of bond's median. The formation energy is from the elements' crystals and molecules, whose runs had their own cutoff and k-meshes, with no correction. The electrons' responses are plain r²SCAN's. ε∞ is from our DFT code, by perturbation theory on a 3×3×3 mesh, with the cells as VASP had relaxed them. The ions' part of κ is VASP's, with Born charges from a finite field at one k-point. The spectrum is VASP's, of independent electrons on a 3×3×3 mesh, with the empty bands raised by HSE06's shift. Tauc's line is fitted where α is 30,000 to 200,000 per cm, and no gap is given where it ends well below the cells' lowest transitions. The index is at 633 nm, from our DFT code's ε∞, with that spectrum's dispersion.", "check_against_measurements": {"summary": "Against measurements on dense films and bulk glasses of oxides and oxynitrides, this method's mean error, and its root-mean-square error in a change, were: density 1% low and 5% (45 cases); Young's modulus 18% low and 21% (29 cases); index 1% high and 3% (34 cases); dielectric constant κ 3% low and 37% (76 cases); Tauc gap 13% low and 23% (31 cases, and 1 with no value). Over amorphous materials of all sorts, they were 1% high and 2% for 50 bond lengths, and 1% high and 13% for 53 coordination numbers. No formation energy or thermal conductivity was compared. Those cases had ε∞ from VASP's finite field at one k-point, so the index and κ with our DFT code's ε∞ haven't been compared with measurements.", "properties": {"density": {"bar": "met", "least_change_taken_as_resolved": "12%"}, "Young's modulus": {"bar": "missed, with an error in a change of 21% (23% among films), against a bar of 11% and 64% for predicting no change", "least_change_taken_as_resolved": "26%"}, "refractive index": {"bar": "missed, with an error in a change of 4.1% among films, against a bar of 3.5% and 19% for predicting no change", "least_change_taken_as_resolved": "7%"}, "dielectric constant κ": {"bar": "missed, with an error in a change of 37% (45% among films), against a bar of 15% and 90% for predicting no change", "least_change_taken_as_resolved": "57%"}, "mean bond length": {"bar": "missed, with an error in a change of 2.7% among films, against a bar of 2% and 22% for predicting no change", "least_change_taken_as_resolved": "4%"}, "mean coordination number": {"bar": "missed, with an error in a change of 13% (15% among films), against a bar of 10% and 69% for predicting no change", "least_change_taken_as_resolved": "17%"}}}, "atoms_in_the_cell": {"In": 22, "O": 55, "Zn": 22}, "density_g_per_cm3": 6.406, "youngs_modulus_gpa": 108.388, "mean_coordination": 4.909, "mean_bond_length_angstrom": 2.092, "formation_energy_ev_per_atom": -1.682, "static_dielectric_constant": 18.596, "refractive_index": 2.213, "bulk_modulus_gpa": 121.31, "shear_modulus_gpa": 40.112, "electronic_dielectric_constant": 4.512, "hse06_gap_between_levels_at_gamma_ev": 2.149, "failures": [], "structure_from_the_learned_potential": {"cubic_cell_side_angstrom": 10.814, "positions_angstrom": {"In": [[8.663, 6.067, 6.511], [8.91, 0.594, 9.905], [0.641, 4.453, 1.276], [5.183, 1.526, 8.086], [3.507, 7.434, 4.606], [6.066, 5.065, 5.181], [6.003, 9.442, 9.894], [7.866, 2.577, 6.546], [2.955, 2.974, 5.619], [2.866, 9.471, 7.825], [9.377, 0.083, 4.236], [6.371, 2.179, 3.71], [4.826, 10.719, 5.289], [3.823, 4.347, 2.871], [0.323, 0.866, 7.461], [5.464, 6.959, 1.739], [0.346, 6.434, 9.36], [1.478, 7.306, 2.003], [4.264, 9.809, 2.165], [9.428, 8.334, 1.333], [7.616, 10.274, 6.802], [8.912, 5.203, 3.382]], "O": [[4.894, 6.121, 3.758], [9.861, 3.667, 2.352], [3.475, 7.883, 2.165], [8.031, 9.609, 0.043], [9.352, 1.075, 6.155], [1.693, 6.143, 0.166], [8.693, 9.277, 2.968], [1.144, 4.961, 8.122], [6.103, 8.752, 2.647], [2.388, 2.908, 3.588], [10.096, 2.105, 8.863], [7.073, 8.67, 8.212], [1.899, 5.316, 2.758], [1.194, 2.578, 6.658], [1.199, 9.881, 6.538], [7.756, 6.494, 4.638], [4.775, 0.741, 3.356], [6.029, 3.314, 7.377], [1.422, 7.629, 4.235], [7.151, 4.799, 9.927], [10.215, 0.857, 0.726], [0.594, 8.991, 0.962], [10.129, 4.604, 10.344], [4.422, 5.161, 0.991], [8.936, 4.166, 7.453], [4.402, 2.246, 9.926], [6.488, 6.07, 6.974], [10.213, 6.509, 2.161], [7.632, 3.706, 4.636], [4.005, 5.402, 8.923], [3.408, 9.53, 4.359], [2.729, 5.169, 5.609], [10.027, 9.943, 8.67], [1.826, 0.213, 9.061], [7.983, 1.057, 2.901], [1.906, 8.053, 9.091], [5.605, 10.724, 0.712], [9.457, 7.265, 10.357], [4.737, 10.213, 8.357], [4.832, 3.479, 4.614], [0.539, 0.096, 3.647], [7.297, 0.836, 8.357], [1.903, 3.161, 10.812], [5.046, 7.763, 10.609], [7.367, 5.779, 1.781], [6.149, 9.105, 5.619], [10.222, 5.211, 5.204], [7.795, 2.214, 0.017], [6.641, 1.029, 5.591], [3.759, 1.218, 6.52], [9.904, 7.207, 7.693], [8.986, 9.226, 5.626], [5.587, 2.996, 1.934], [3.718, 7.678, 6.775], [2.678, 0.288, 1.337]], "Zn": [[10.461, 8.79, 6.798], [0.722, 0.016, 1.74], [1.12, 5.657, 4.541], [8.759, 8.391, 9.018], [0.803, 9.565, 9.917], [3.555, 4.108, 10.311], [6.306, 4.359, 0.795], [8.611, 3.515, 9.404], [7.389, 8.364, 4.201], [0.007, 4.061, 6.697], [2.693, 1.299, 10.428], [1.466, 9.581, 4.597], [5.876, 4.93, 8.488], [2.862, 5.797, 7.418], [9.055, 2.137, 1.599], [5.88, 1.792, 0.386], [3.363, 6.939, 10.162], [2.992, 1.417, 2.803], [5.67, 7.849, 7.06], [8.573, 5.687, 0.225], [0.668, 3.388, 9.304], [7.258, 10.266, 1.869]]}}, "structure_relaxed_by_dft": {"cubic_cell_side_angstrom": 10.789, "positions_angstrom": {"In": [[8.635, 6.074, 6.5], [8.892, 0.6, 9.871], [0.666, 4.403, 1.29], [5.177, 1.523, 8.039], [3.479, 7.374, 4.641], [6.036, 5.053, 5.184], [6.002, 9.424, 9.861], [7.862, 2.575, 6.522], [2.938, 2.97, 5.594], [2.859, 9.441, 7.826], [9.362, 0.097, 4.22], [6.331, 2.175, 3.707], [4.808, 10.676, 5.27], [3.812, 4.336, 2.848], [0.33, 0.857, 7.43], [5.45, 6.944, 1.74], [0.363, 6.412, 9.347], [1.461, 7.286, 2.007], [4.241, 9.774, 2.15], [9.388, 8.322, 1.328], [7.61, 10.235, 6.786], [8.882, 5.197, 3.382]], "O": [[4.876, 6.111, 3.743], [9.848, 3.657, 2.373], [3.454, 7.86, 2.084], [8.016, 9.596, 0.047], [9.348, 1.085, 6.124], [1.688, 6.109, 0.182], [8.68, 9.271, 2.967], [1.147, 4.938, 8.109], [6.085, 8.738, 2.641], [2.359, 2.907, 3.565], [10.063, 2.098, 8.816], [7.068, 8.642, 8.19], [1.895, 5.311, 2.768], [1.204, 2.577, 6.654], [1.224, 9.867, 6.51], [7.724, 6.48, 4.632], [4.753, 0.737, 3.344], [6.019, 3.315, 7.347], [1.407, 7.62, 4.23], [7.147, 4.806, 9.906], [10.183, 0.882, 0.717], [0.578, 8.971, 0.975], [10.117, 4.578, 10.338], [4.413, 5.159, 0.974], [8.91, 4.172, 7.435], [4.397, 2.244, 9.877], [6.474, 6.061, 6.965], [10.167, 6.502, 2.165], [7.605, 3.699, 4.616], [3.998, 5.393, 8.91], [3.416, 9.466, 4.329], [2.739, 5.185, 5.59], [10.0, 9.928, 8.633], [1.818, 0.208, 9.035], [7.95, 1.064, 2.901], [1.9, 8.032, 9.091], [5.573, 10.691, 0.698], [9.449, 7.245, 10.331], [4.727, 10.192, 8.335], [4.805, 3.471, 4.608], [0.548, 0.134, 3.634], [7.279, 0.822, 8.343], [1.907, 3.128, 0.017], [5.071, 7.735, 10.569], [7.346, 5.766, 1.787], [6.134, 9.08, 5.614], [10.18, 5.199, 5.197], [7.765, 2.214, 0.012], [6.625, 1.025, 5.585], [3.741, 1.21, 6.489], [9.917, 7.178, 7.669], [8.985, 9.196, 5.616], [5.549, 2.987, 1.926], [3.693, 7.663, 6.785], [2.666, 0.269, 1.321]], "Zn": [[10.474, 8.757, 6.768], [0.717, 0.03, 1.721], [1.099, 5.648, 4.54], [8.754, 8.353, 8.981], [0.795, 9.538, 9.909], [3.551, 4.088, 10.28], [6.292, 4.341, 0.783], [8.595, 3.519, 9.376], [7.371, 8.346, 4.188], [0.002, 4.053, 6.687], [2.702, 1.284, 10.396], [1.48, 9.581, 4.566], [5.862, 4.928, 8.479], [2.847, 5.79, 7.417], [9.01, 2.153, 1.601], [5.854, 1.78, 0.382], [3.366, 6.916, 10.188], [2.97, 1.406, 2.791], [5.645, 7.83, 7.065], [8.572, 5.667, 0.245], [0.67, 3.363, 9.286], [7.231, 10.256, 1.866]]}}, "run_times": ["r²SCAN response to a field in our DFT code, 4 runs (99 atoms): 29 to 34 s each on one H100."]}